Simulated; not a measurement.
{"formula": "Cs3PbBi2", "space_group": "Ibam", "property": "band gap", "method": {"name": "HSE06, without phonons or spin–orbit coupling", "program": "dft", "known_error": "In our tests HSE06 closed several narrow gaps, of up to 0.3 eV, and an optical one of 0.75 eV. A zero can also be false where the real crystal has a lower symmetry."}, "structure": {"cell": {"a": 9.061, "b": 16.926, "c": 7.852}, "sites": [["Cs", "4a", 0, 0, 0.25], ["Cs", "8j", 0.2178, 0.3298, 0], ["Pb", "4b", 0.5, 0, 0.25], ["Bi", "8j", 0.1918, 0.6051, 0]], "relaxed_in": "r²SCAN+rVV10", "starting_structure": "a calculated one from the Alexandria database"}, "values": {"band_gap_eV": 0.0, "band_gap_with_spin_orbit_eV": null}, "ground_state": {"method": "r²SCAN+rVV10", "program": "dft", "energy_above_hull_meV_per_atom": 84, "band_gap_eV": 0.0, "band_gap_with_spin_orbit_eV": 0.0, "magnetic_order": "none"}, "notes_on_the_results": {"notes": ["HSE06 with spin–orbit coupling wasn't run, since so plain a metal would have no gap with it either."]}, "run_times": {"this_property": ["HSE06 single point with band energies (12 atoms, 32 k-points, bands at 5 k-points): 34 s on 32 vCPUs (AMD EPYC)."]}}